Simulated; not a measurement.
{"material": "amorphous Ta₉₀Pb₁₀ oxide", "family": "optical oxide films and glasses", "design": {"base": "Ta", "second": "Pb", "second_percent": 10, "third": null, "third_percent": 0, "fourth": null, "fourth_percent": 0}, "nominal_atomic_percent": {"O": 70.15, "Pb": 2.99, "Ta": 26.87}, "method": "One cell of this glass, which learned potentials quenched from the melt and DFT then relaxed. One cell's values scatter about the glass's. Springs kept the hot anions from pairing. So fast a quench leaves more disorder than a real glass has, and the composition may really crystallise or unmix. VASP then calculated the cells in r²SCAN+rVV10 at one k-point, without spin. A cell counts as relaxed if no force is over 0.15 eV/Å. A learned potential proposes how the ions follow a strain or a field, and directions in which it slides are pinned. That can leave one cell's modulus a fifth too high. The moduli are Voigt's averages, an upper bound. Neighbours are counted within 1.32 times the cation's usual distance to its three nearest anions, and their means are over the cations. The mean bond length averages each kind of bond's median. The formation energy is from the elements' crystals and molecules, whose runs had their own cutoff and k-meshes, with no correction. The electrons' responses are plain r²SCAN's. The spectrum is of independent electrons on a finer mesh, with the empty bands raised by HSE06's shift. Tauc's line is fitted where α is 30,000 to 200,000 per cm, and no gap is given where it ends well below the cells' lowest transitions. The index is at 633 nm, from ε∞ in a finite field, with that spectrum's dispersion.", "check_against_measurements": {"summary": "Against measurements on dense films and bulk glasses of oxides and oxynitrides, this method's mean error, and its root-mean-square error in a change, were: density 1% low and 5% (45 cases); Young's modulus 18% low and 21% (29 cases); index 1% high and 3% (34 cases); dielectric constant κ 3% low and 37% (76 cases); Tauc gap 13% low and 23% (31 cases, and 1 with no value). Over amorphous materials of all sorts, they were 1% high and 2% for 50 bond lengths, and 1% high and 13% for 53 coordination numbers. No formation energy or thermal conductivity was compared.", "properties": {"density": {"bar": "met", "least_change_taken_as_resolved": "12%"}, "Young's modulus": {"bar": "missed, with an error in a change of 21% (23% among films), against a bar of 11% and 64% for predicting no change", "least_change_taken_as_resolved": "26%"}, "refractive index": {"bar": "missed, with an error in a change of 4.1% among films, against a bar of 3.5% and 19% for predicting no change", "least_change_taken_as_resolved": "7%"}, "dielectric constant κ": {"bar": "missed, with an error in a change of 37% (45% among films), against a bar of 15% and 90% for predicting no change", "least_change_taken_as_resolved": "57%"}, "Tauc gap": {"bar": "missed, with an error in a change of 23%, against a bar of 9% and 39% for predicting no change", "least_change_taken_as_resolved": "26%"}, "mean bond length": {"bar": "missed, with an error in a change of 2.7% among films, against a bar of 2% and 22% for predicting no change", "least_change_taken_as_resolved": "4%"}, "mean coordination number": {"bar": "missed, with an error in a change of 13% (15% among films), against a bar of 10% and 69% for predicting no change", "least_change_taken_as_resolved": "17%"}}}, "atoms_in_the_cell": {"O": 68, "Pb": 3, "Ta": 26}, "density_g_per_cm3": 7.775, "youngs_modulus_gpa": 85.672, "mean_coordination": 5.724, "mean_bond_length_angstrom": 2.032, "formation_energy_ev_per_atom": -2.937, "static_dielectric_constant": 19.73, "refractive_index": 2.15, "tauc_gap_ev": 4.391, "bulk_modulus_gpa": 64.873, "shear_modulus_gpa": 33.468, "electronic_dielectric_constant": 4.417, "hse06_gap_between_levels_at_gamma_ev": 4.403, "failures": [], "structure_from_the_learned_potential": {"cubic_cell_side_angstrom": 11.139, "positions_angstrom": {"O": [[10.66, 4.598, 7.247], [7.502, 6.461, 9.371], [11.06, 10.933, 4.322], [9.675, 7.08, 5.0], [2.496, 0.12, 3.895], [2.375, 9.452, 9.299], [0.647, 7.323, 10.931], [3.57, 3.14, 10.809], [0.353, 2.691, 3.416], [0.309, 6.625, 2.66], [6.62, 1.729, 8.274], [11.028, 0.739, 1.778], [1.038, 7.251, 7.725], [8.522, 10.594, 1.738], [5.003, 6.341, 10.355], [8.094, 8.674, 8.233], [3.604, 7.406, 6.637], [8.814, 3.153, 8.807], [9.066, 1.274, 6.703], [1.099, 7.349, 5.194], [4.865, 9.366, 10.453], [6.643, 8.229, 0.894], [9.641, 9.741, 6.125], [2.06, 9.484, 6.281], [6.235, 10.181, 2.656], [3.27, 2.015, 2.25], [2.004, 8.827, 3.194], [4.967, 0.386, 5.181], [4.827, 4.212, 1.898], [9.639, 7.088, 7.349], [4.58, 5.186, 7.836], [0.14, 2.32, 9.266], [1.922, 4.96, 6.254], [7.671, 8.749, 4.113], [6.812, 9.519, 6.34], [7.355, 3.102, 5.445], [1.36, 4.406, 9.469], [2.307, 0.823, 9.975], [7.118, 6.774, 6.08], [0.45, 2.063, 5.907], [4.547, 0.659, 0.195], [8.936, 8.511, 10.97], [2.366, 4.348, 3.517], [0.411, 10.966, 7.596], [2.515, 6.027, 1.297], [6.693, 1.968, 0.813], [8.931, 7.339, 2.288], [7.48, 0.397, 4.419], [9.909, 4.475, 2.113], [4.789, 7.002, 2.176], [0.099, 9.263, 1.668], [9.978, 5.726, 9.769], [2.276, 10.819, 1.271], [9.303, 2.53, 0.135], [8.017, 0.371, 10.025], [3.032, 8.484, 0.634], [6.474, 3.777, 10.07], [8.758, 2.043, 2.717], [10.933, 4.925, 4.754], [7.112, 4.527, 7.421], [0.857, 2.927, 0.719], [4.551, 8.972, 4.56], [5.113, 4.884, 5.039], [3.026, 2.613, 5.199], [10.659, 8.89, 9.015], [3.392, 6.534, 4.335], [5.561, 1.73, 2.979], [7.991, 5.263, 3.914]], "Pb": [[6.465, 10.252, 8.698], [2.334, 6.436, 9.609], [10.111, 10.539, 10.887]], "Ta": [[1.751, 2.609, 10.312], [1.267, 7.687, 1.446], [7.748, 2.172, 10.341], [11.109, 6.339, 6.232], [9.229, 7.565, 9.418], [7.303, 0.866, 2.665], [4.666, 2.422, 1.088], [0.963, 10.652, 2.731], [1.127, 9.202, 7.994], [7.801, 2.586, 7.203], [4.875, 7.757, 0.449], [3.811, 1.393, 4.057], [10.38, 2.641, 1.87], [6.094, 10.032, 4.682], [10.632, 0.392, 6.085], [2.75, 8.381, 4.905], [3.247, 10.499, 10.88], [3.685, 5.659, 6.194], [7.836, 8.882, 2.162], [6.14, 5.279, 9.073], [8.437, 8.306, 6.238], [10.58, 4.125, 8.981], [3.637, 5.468, 2.649], [9.768, 5.964, 3.286], [6.938, 5.03, 5.412], [1.222, 3.514, 4.85]]}}, "structure_relaxed_by_dft": {"cubic_cell_side_angstrom": 11.106, "positions_angstrom": {"O": [[10.68, 4.6, 7.26], [7.486, 6.484, 9.372], [11.08, 10.917, 4.334], [9.618, 7.058, 5.005], [2.58, 11.037, 3.929], [2.295, 9.384, 9.323], [0.637, 7.254, 10.922], [3.608, 3.08, 10.781], [0.414, 2.733, 3.4], [0.238, 6.621, 2.691], [6.583, 1.702, 8.343], [10.961, 0.734, 1.801], [1.022, 7.267, 7.747], [8.536, 10.558, 1.706], [4.967, 6.248, 10.257], [8.079, 8.639, 8.246], [3.546, 7.514, 6.595], [8.811, 3.041, 8.727], [8.954, 1.331, 6.505], [1.045, 7.515, 5.26], [4.797, 9.265, 10.322], [6.589, 8.254, 0.745], [9.624, 9.71, 6.125], [2.049, 9.623, 6.33], [6.25, 10.107, 2.571], [3.238, 1.976, 2.298], [1.952, 8.778, 3.143], [5.009, 0.36, 5.194], [4.859, 4.167, 1.895], [9.611, 7.05, 7.366], [4.803, 5.25, 7.51], [0.169, 2.26, 9.228], [1.92, 5.037, 6.247], [7.698, 8.739, 4.047], [6.816, 9.481, 6.312], [6.728, 3.012, 5.576], [1.356, 4.374, 9.454], [2.4, 0.798, 9.867], [7.042, 6.786, 6.055], [0.433, 2.073, 5.923], [4.572, 0.593, 0.249], [8.931, 8.46, 11.06], [2.491, 4.359, 3.633], [0.293, 10.984, 7.659], [2.573, 6.037, 1.414], [6.692, 1.986, 0.805], [8.703, 7.129, 2.299], [7.483, 0.381, 4.353], [9.879, 4.449, 2.113], [4.914, 6.96, 2.162], [0.084, 9.221, 1.659], [9.912, 5.676, 9.757], [2.231, 10.818, 1.241], [9.316, 2.579, 0.102], [8.003, 0.347, 10.036], [3.04, 8.466, 0.672], [6.508, 3.796, 9.975], [8.746, 2.044, 2.69], [10.941, 4.935, 4.755], [7.323, 4.553, 7.382], [0.901, 2.871, 0.709], [4.552, 8.975, 4.518], [5.034, 5.11, 4.708], [2.996, 2.518, 5.245], [10.585, 8.882, 9.029], [3.248, 6.702, 4.278], [5.532, 1.633, 2.954], [8.076, 5.005, 4.159]], "Pb": [[6.423, 10.201, 8.682], [2.277, 6.446, 9.546], [10.123, 10.548, 10.847]], "Ta": [[1.778, 2.578, 10.245], [1.272, 7.607, 1.489], [7.742, 2.168, 10.276], [11.092, 6.354, 6.221], [9.226, 7.538, 9.456], [7.311, 0.843, 2.583], [4.653, 2.374, 1.129], [0.97, 10.594, 2.712], [1.078, 9.227, 7.978], [7.656, 2.547, 7.141], [4.832, 7.677, 0.409], [3.815, 1.322, 4.088], [10.384, 2.624, 1.845], [6.153, 9.981, 4.621], [10.56, 0.4, 6.074], [2.722, 8.565, 4.895], [3.247, 10.452, 10.839], [3.646, 5.798, 6.03], [7.82, 8.819, 2.036], [6.165, 5.303, 8.984], [8.418, 8.256, 6.242], [10.524, 4.064, 8.971], [3.765, 5.46, 2.74], [9.691, 5.898, 3.314], [6.791, 5.014, 5.459], [1.241, 3.5, 4.879]]}}, "run_times": ["melt and quench on the learned potential PET-MAD-S 1.6 (with VASP's single points, to correct its pressure), 6 runs (97 to 104 atoms): 4,059 to 12,273 s each on 4 vCPUs (AMD EPYC, Intel Xeon).", "r²SCAN+rVV10 relaxation in VASP, 6 runs (97 to 104 atoms): 408 to 1,524 s each on 16 vCPUs (AMD EPYC, Intel Xeon).", "r²SCAN response to a field in VASP, 4 runs (97 atoms): 2,048 to 4,101 s each on 16 vCPUs (AMD EPYC, Intel Xeon).", "r²SCAN+rVV10 force constants in VASP, 4 runs (97 atoms): 886 to 1,241 s each on 16 vCPUs (AMD EPYC).", "r²SCAN+rVV10 elastic constants in VASP, 6 runs (97 to 104 atoms): 1,215 to 1,463 s each on 16 vCPUs (AMD EPYC, Intel Xeon).", "HSE06 levels in VASP, 4 runs (97 atoms): 246 to 427 s each on 16 vCPUs (AMD EPYC).", "r²SCAN optical spectrum in VASP, 4 runs (97 atoms): 481 to 1,213 s each on 16 vCPUs (AMD EPYC, Intel Xeon).", "r²SCAN response to a field in VASP (again, by damped steps, as the Born charges had missed their sum rule) (97 atoms): 4,143 s on 16 vCPUs (AMD EPYC)."]}